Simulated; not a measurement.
{"formula": "C16H28N10O10Zn", "space_group": "P-1", "property": "effective masses", "method": {"name": "r²SCAN+rVV10 without spin–orbit coupling or phonons, as the bare bands' conductivity masses, averaged over each edge's carriers at 300 K", "program": "The DFT code and BoltzTraP2 26.3.1"}, "notes": ["A carrier's mass is the harmonic mean over directions.", "The distance to the next band is the least at one k-point, among the states within 0.1 eV of the edge.", "A density-of-states mass gives the effective density of states at 300 K, and can lie under the conductivity mass where a band isn't parabolic.", "Values are capped at 50 mₑ. A heavier mass is only rough, and the interpolation's noise can make it far too light.", "Coordinates of k are in the reciprocal axes of the conventional cell.", "The remaining notes are on the crystal's structure and ground state.", "In a crystal of molecules, the gap in r²SCAN+rVV10 was typically 35 to 45% narrower than by G₀W₀ in our tests."], "structure": {"cell": {"a": 7.499, "b": 8.998, "c": 9.03, "alpha": 95.75, "beta": 107.03, "gamma": 96.01}, "sites": [["Zn", "1a", 0, 0, 0], ["C", "2i", 0.0737, 0.8569, 0.3089], ["C", "2i", 0.14, 0.7894, 0.5808], ["C", "2i", 0.2479, 0.0731, 0.3519], ["C", "2i", 0.255, 0.6633, 0.5968], ["C", "2i", 0.275, 0.0224, 0.4935], ["C", "2i", 0.4002, 0.6367, 0.7212], ["C", "2i", 0.4367, 0.3145, 0.8612], ["C", "2i", 0.4519, 0.6008, 0.2297], ["O", "2i", 0.0132, 0.5428, 0.8214], ["O", "2i", 0.1161, 0.2286, 0.0614], ["O", "2i", 0.248, 0.9584, 0.944], ["O", "2i", 0.3102, 0.3759, 0.898], ["O", "2i", 0.4808, 0.1879, 0.8933], ["N", "2i", 0.1219, 0.9688, 0.2373], ["N", "2i", 0.1634, 0.885, 0.4642], ["N", "2i", 0.211, 0.5398, 0.4867], ["N", "2i", 0.3191, 0.4389, 0.5363], ["N", "2i", 0.435, 0.4976, 0.6781], ["H", "2i", 0.0246, 0.2437, 0.7458], ["H", "2i", -0.0088, 0.7425, 0.5472], ["H", "2i", 0.05, 0.3065, 0.0995], ["H", "2i", 0.0544, 0.489, 0.2904], ["H", "2i", 0.1322, 0.5029, 0.844], ["H", "2i", 0.1863, 0.2779, 0.999], ["H", "2i", 0.1737, 0.8606, 0.6931], ["H", "2i", 0.3057, 0.178, 0.3254], ["H", "2i", 0.3285, 0.0481, 0.9339], ["H", "2i", 0.3305, 0.9017, 0.0154], ["H", "2i", 0.3612, 0.0689, 0.6105], ["H", "2i", 0.3244, 0.5348, 0.1479], ["H", "2i", 0.4109, 0.6801, 0.3086], ["H", "2i", 0.4753, 0.7021, 0.8331]], "relaxed_in": "r²SCAN+rVV10", "starting_structure": "a measured one from the Crystallography Open Database"}, "values": {"electron_mass_mₑ": 18, "electron_masses_by_direction_mₑ": {"at 10° from a": 7.5, "at 4° from b": 37, "normal to the ab plane": "over 50"}, "electron_density_of_states_mass_mₑ": 12, "effective_density_of_conduction_states_at_300_K_per_cm3": 1.1e+21, "conduction_bottom_at": "zone-boundary point k = (0.5, 0, −0.5)", "distance_to_the_next_conduction_band_eV": 0.05, "hole_mass_mₑ": 5.9, "hole_masses_by_direction_mₑ": {"along a": 2.0, "at 20° from b": "over 50", "at 19° from the normal to the ab plane": "over 50"}, "hole_density_of_states_mass_mₑ": 9.8, "effective_density_of_valence_states_at_300_K_per_cm3": 7.7e+20, "valence_top_at": "zone-boundary point k = (0.5, −0.5, 0)", "distance_to_the_next_valence_band_eV": 0.42}, "ground_state": {"method": "r²SCAN+rVV10", "program": "dft", "energy_above_hull_meV_per_atom": 191, "magnetic_order": "none"}, "notes_on_the_results": {"notes": ["Electrons, whose edge lies at the zone-boundary point k = (0.5, 0, −0.5): 7.45 mₑ at 10° from a, 37.3 at 4° from b and 380 normal to the ab plane, with a harmonic mean of 18.3. Their density-of-states mass, with all bands and valleys, is 12.2 mₑ. At the edge's own wavevector, the next band lies 0.25 eV higher. Among the states within 0.1 eV of the edge, that vertical distance falls to about 0.05 eV.", "The valence band comes within 0.02 eV of its top at the zone-boundary point k = (0.5, 0, −0.5) too.", "Holes, whose edge lies at the zone-boundary point k = (0.5, −0.5, 0): 1.98 mₑ along a, 1100 at 20° from b and 3300 at 19° from the normal to the ab plane, with a harmonic mean of 5.94. Their band comes within 0.02 eV of that edge at the zone-boundary point k = (0.5, 0, −0.5), where the gap counts as direct. Their density-of-states mass, with all bands and valleys, is 9.80 mₑ. At the edge's own wavevector, the next band lies 0.60 eV lower. Among the states within 0.1 eV of the edge, that vertical distance falls to about 0.42 eV.", "The remaining notes are on the crystal's structure and ground state.", "Its volume ends 6% smaller than in the measured structure from which it began. The calculation leaves out thermal and zero-point expansion."], "on_the_method": {"known_error": "We have no test on crystals of molecules or on bands as narrow as its electrons' and holes', whose masses depend strongly on the functional, and whose real carriers often hop as small polarons."}}, "run_times": {"this_property": ["r²SCAN+rVV10 single point with band energies, 5 runs (65 atoms, 18 k-points): from 8 s (bands at 2 k-points) to 52 s (bands at 296 k-points) on 16 vCPUs, summing to 2.9 min.", "BoltzTraP2, band interpolation and Boltzmann transport (65 atoms, 4 bands, 314 irreducible k-points): 2 s on 4 vCPUs (AMD EPYC).", "Together these used 47 vCPU-minutes."]}}